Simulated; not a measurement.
{"formula": "LiLa2Ge4Si2", "space_group": "Cmmm", "property": "Bader charges", "method": {"name": "r²SCAN, with Bader's analysis of the density", "program": "our DFT code", "known_error": "In our tests on over 100 crystals, our DFT code's and VASP's mean charges of an element differed by 0.01 e in the median, and by about 0.3 e at most, in perchlorates, where our DFT code's match a calculation with all the electrons."}, "notes": ["Sites are numbered by element in the order of the structure's list, and are given only where an element's atoms differ by 0.05 e or more.", "A Bader charge is not an oxidation state: in a salt it's usually smaller, and in an alloy it also counts how the atoms share the space.", "Our own script averages the atoms' charges, and gives any maximum of the density on a bond between two like atoms of a non-metal or metalloid to those atoms.", "Electrons between the atoms, as in an electride, count as an atom's unless the density has a maximum there."], "values": {"mean_charges_e": {"Li": 0.82, "La": 1.46, "Ge": -0.48, "Si": -0.91}, "charges_of_unlike_sites_e": {"Ge1": -0.52, "Ge2": -0.44}, "mean_basin_volumes_Å3": {"Li": 2.7, "La": 22.6, "Ge": 23.4, "Si": 25.8}}, "structure": {"cell": {"a": 4.083, "b": 22.161, "c": 4.263}, "sites": [["Li", "2a", 0, 0, 0], ["La", "4i", 0, 0.1652, 0], ["Ge", "4i", 0, 0.4415, 0], ["Ge", "4j", 0, 0.0587, 0.5], ["Si", "4j", 0, 0.28, 0.5]], "relaxed_in": "r²SCAN", "starting_structure": "a measured one from the Crystallography Open Database"}, "ground_state": {"method": "r²SCAN", "program": "our DFT code", "energy_above_hull_meV_per_atom": 185, "magnetic_order": "none"}, "run_times": {"this_property": ["Our DFT code, r²SCAN single point with Bader charges (9 atoms, 480 k-points): 24 s on 4 vCPUs (AMD EPYC)."]}}